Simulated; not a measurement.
{"formula": "K3Ti2Cl9", "space_group": "Cmc2_1", "property": "magnetic ground state among collinear orders", "method": {"name": "r²SCAN+U+rVV10 (U = 1.4 eV on Ti)", "program": "dft", "known_error": "On oxides and halides with a U in our tests, it told rightly whether a magnet has a net moment or is an antiferromagnet in 158 of 184, missed measured ordered moments by 0.3 μB on average, and gave an order to 10 of 11 that really have none. Its competing phases and elements may have used any of our builds. Put on one zero, their energies agreed within 0.13 meV per atom in nine of ten, but about one magnetic run in fifty ended in another state."}, "notes": ["The moments are spins alone, and a site's is that within a sphere whose radius is about 0.4 of its atom's shortest bond.", "A label such as Ti2 counts that element's sites, in the structure's order.", "In our tests on five chlorides and bromides, the gap in r²SCAN with a U was up to 1.5 eV too narrow.", "A U can give moments to a compound with one d electron that really has none, as it does the metal SrVO₃, and VO₂, whose ions really pair.", "With a U, an order of the d orbitals can distort a crystal far more than it really does."], "caution": "Some of these results are doubtful; see the notes after them.", "values": {"magnetic_order": "antiferromagnetic", "kind_of_order_is_decided_in_this_method": false, "net_moment_μB_per_formula_unit": 0.0, "site_moments_μB": {"Ti2": [0.81, -0.81], "Ti1": [0.78, -0.78]}, "list_of_orders": [{"order": "spins opposed in none of the Ti1–Ti2 pairs at 3.28 Å, none at 6.71 Å, none of the Ti2–Ti2 pairs at 6.86 Å and all of the Ti1–Ti2 pairs at 6.88 Å", "energy_meV_per_magnetic_atom": -0.2}, {"order": "spins opposed in none of the Ti1–Ti2 pairs at 3.28 Å, none at 6.71 Å, all of the Ti2–Ti2 pairs at 6.86 Å and half of the Ti1–Ti2 pairs at 6.88 Å", "energy_meV_per_magnetic_atom": -0.2}, {"order": "spins opposed in none of the Ti1–Ti2 pairs at 3.28 Å, all at 6.71 Å, all of the Ti2–Ti2 pairs at 6.86 Å and half of the Ti1–Ti2 pairs at 6.88 Å", "energy_meV_per_magnetic_atom": -0.2}, {"order": "the ground state's order (spins opposed in none of the Ti1–Ti2 pairs at 3.28 Å, all at 6.71 Å, none of the Ti2–Ti2 pairs at 6.86 Å and all of the Ti1–Ti2 pairs at 6.88 Å)", "energy_meV_per_magnetic_atom": -0.1}, {"order": "parallel spins", "energy_meV_per_magnetic_atom": 0}, {"order": "spins opposed in all of the Ti1–Ti2 pairs at 3.28 Å, all at 6.71 Å, all of the Ti2–Ti2 pairs at 6.86 Å and half of the Ti1–Ti2 pairs at 6.88 Å", "energy_meV_per_magnetic_atom": 2.8}]}, "structure": {"cell": {"a": 6.86, "b": 12.024, "c": 17.6}, "sites": [["K", "4a", 0, 0.007, 0], ["K", "4a", 0, 0.3071, 0.3158], ["K", "4a", 0, 0.3547, 0.6818], ["Ti", "4a", 0, 0.3295, 0.0931], ["Ti", "4a", 0, 0.3549, 0.9075], ["Cl", "4a", 0, 0.1558, 0.1575], ["Cl", "4a", 0, 0.1977, 0.8279], ["Cl", "4a", 0, 0.498, 0.5116], ["Cl", "8b", 0.2399, 0.2592, 0.9945], ["Cl", "8b", 0.2454, 0.0999, 0.6645], ["Cl", "8b", 0.2482, 0.4459, 0.841]], "relaxed_in": "r²SCAN+U+rVV10 (U = 1.4 eV on Ti)", "starting_structure": "a guess, made by putting other elements into another crystal's structure, and relaxing or resizing it with learned potentials"}, "ground_state": {"method": "r²SCAN+U+rVV10", "program": "dft", "energy_above_hull_meV_per_atom": 10}, "notes_on_the_results": {"notes": ["By their coarse meshes of k-points, the list's energies can be several meV off.", "The crystal's relaxation began in space group P6_3/mmc with 28 atoms in the primitive cell, and didn't keep that symmetry.", "The magnetic order is undecided, since the lowest states are too close to rank with confidence. One of them has a net moment of 2.0 μB per formula unit, and the values are for another. Spins are parallel out to 3.28 Å, and opposed in all of the Ti1–Ti2 pairs at 6.71 Å and in none of the Ti1–Ti1 pairs at 6.86 Å. The spins form alternating (010) layers, 2.2 to 3.8 Å apart. In the usual hexagonal axes of the undistorted crystal, they are (100) layers.", "This is the lowest state found from 16 collinear starts. The list's distances and energies, per Ti, are from rougher runs with fewer k-points, on the structure relaxed from parallel spins. With the full k-points, and relaxed only where that promised a gain, this state lies 0.1 meV per Ti below parallel spins. Relaxing this order promised next to no gain, so its structure is the one to which the parallel start relaxed. The order that is lowest in the list has no final run to set against this one, so the pattern of the opposed spins is in doubt. In the rougher runs, an opposed order at −0.2 meV per Ti has a gap in r²SCAN+U+rVV10 that is 0.14 eV wider than parallel spins'. The list leaves out further states, from −0.1 up.", "The electrons with a U may settle in several states, and this is the lowest that a search found in this cell. The orbitals with a U have less symmetry than the starting structure, and the atoms were free to follow. A run that starts from free atoms' orbitals, with high parallel spins, ends instead in a metal. That lies 34 meV per atom above the lowest state that a search of the orbitals finds, with both on a starting guess that a learned potential had relaxed and DFT hadn't."]}}